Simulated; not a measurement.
{"material": "amorphous SiO₂/largely crystalline HfO₂ with an oxide layer of 75% U and 25% B", "family": "dipole layers between amorphous silica and largely crystalline hafnia", "design": {"dopant": "U", "codopant": "B", "share": 25}, "added_cations_1e14_per_cm2": {"B": 1.81, "U": 5.44}, "method": "Learned potentials made this structure. NEP89 quenched the two films, and PET-MAD relaxed them, and then, with every mass set to 25 u, melted the middle of the stack at 5000 K, held it at 3200 K for 4.5 ps, cooled it to 1400 K in 9 ps and then to 100 K, and relaxed it. r²SCAN at 500 eV (PAW, Γ point, dipole correction) then relaxed it for up to 12 steps, towards 0.12 eV/Å. Atoms tagged 0 stayed where the potentials put them, and those tagged 2 moved as one body. The undoped stacks' and crystalline oxides' values were calculated beforehand in the DFT code, with the same PAW files. A threshold shift is the vacuum step of a blank, which is the same stack with a layer of HfO₂, less this stack's.", "check_against_measurements": "This method missed its check: for six elements, differences between mean shifts were 0.32 V off, where 0.25 was allowed and predicting no change gives 0.44. That supports a large change's direction, and not its size. The other quantities are unchecked. No measured shift was compared for B. No measured shift was compared for U.", "limits": "There is no silicon channel, gate metal or fixed charge, and the layer was put at the interface by hand. The potentials have no explicit long-range electrostatics. PET-MAD's energies favour large dipoles more than r²SCAN's do, so it probably exaggerates differences between layers. The slab's free faces can set its gap. The melt's height is fixed by an assumed volume for each oxide, which the added thickness mostly repeats.", "note": "This is one small glass. Its step scatters from glass to glass by 0.6 to 1.2 V, depending on the layer, so only the mean of many is a prediction. A state's shares are as the DFT code divides it among the atoms, and another division would give other shares.", "zero_of_the_shifts": "The blank only adds HfO₂ to HfO₂, which should shift nothing, yet its vacuum step lies 0.26 ± 0.05 V from that of the stack with no layer, for an unknown cause. So the zero of these shifts is unsure by about that much, and those from the blank were mostly more negative than the measured ones.", "threshold_shift_of_all_cells_V": {"mean": -0.336, "standard_error": 0.064, "cells": 117, "mean_from_the_stack_with_no_layer": -0.076}, "r2SCAN": {"vacuum_step_hafnia_less_silica_eV": -0.66, "slab_gap_eV": 0.316, "highest_filled_state_shares": {"Si": 0.0, "O": 0.96, "Hf": 0.04, "U": 0.0, "B": 0.0}, "lowest_empty_state_shares": {"Si": 0.0, "O": 0.12, "Hf": 0.0, "U": 0.88, "B": 0.0}, "threshold_shift_V": -0.94, "largest_force_left_eV_per_angstrom": 0.102, "dopants": {"B": {"effective_coordination_number": 2.93, "oxygen_bond_angstrom": 1.383, "share_of_its_oxygens_on_Si": 0.0, "share_of_its_oxygens_on_Hf": 0.83}, "U": {"effective_coordination_number": 4.67, "oxygen_bond_angstrom": 2.029, "share_of_its_oxygens_on_Si": 0.3, "share_of_its_oxygens_on_Hf": 0.6}}, "Si_O_Si_bridges": 41, "oxygens_on_one_Si": 14, "O_O_bonds": 0}, "structure_from_the_learned_potentials": {"cell_angstrom": [10.5, 10.5, 30.0], "elements": "Si Si Si Si O Si O O O O O O O O Si O Si O O O O Si Si O Si O Si Si O Si O Si O O Si O O Si Si O Si O O O Si O Si O O O O O O O O Si O O O Si O O O O O O Si O O O Si O O O O Hf Hf Hf O O Hf O Hf O Hf O O Hf O O Hf Hf O O Hf Hf O O Hf Hf O O O O Hf O O Hf O Hf O O Hf O O O O O O O Hf O O O O Hf Hf O O O O O Hf Hf O O O O O O O O Hf Hf O O O O O O U U O U U O O O O O B O U O O U O O O B O O O", "tags": "10110101010010101001100110010000001010010001110011011111001011010101111012222222211112211112212111111122111221212121221211121121221112221212222211111111111111111111111111111", "positions_angstrom": [[6.007, 0.331, 12.996], [0.029, 0.477, 6.186], [4.269, 1.251, 10.819], [1.389, 1.067, 9.838], [0.359, 4.674, 5.547], [9.402, 2.621, 10.979], [9.82, 3.483, 7.569], [9.536, 3.59, 12.237], [0.684, 6.24, 7.757], [6.787, 10.055, 11.826], [0.181, 1.954, 5.535], [3.672, 9.9, 7.838], [10.183, 7.444, 10.12], [10.15, 7.222, 5.558], [4.416, 3.948, 9.449], [7.643, 7.976, 5.636], [10.323, 6.142, 9.175], [6.54, 6.491, 7.434], [8.519, 3.264, 5.266], [4.967, 0.132, 9.876], [8.68, 8.037, 16.838], [5.299, 6.483, 8.446], [2.772, 0.63, 7.237], [5.837, 3.246, 19.111], [8.242, 10.341, 11.196], [7.267, 3.893, 7.488], [9.726, 9.904, 8.707], [1.972, 4.899, 10.977], [4.418, 3.445, 7.937], [9.18, 8.419, 6.062], [9.658, 9.838, 5.387], [4.358, 3.107, 6.367], [4.987, 6.878, 5.355], [2.139, 1.494, 8.465], [7.85, 9.685, 19.768], [1.559, 10.446, 6.395], [2.509, 4.519, 14.94], [0.732, 6.16, 6.127], [6.57, 6.749, 5.846], [5.27, 8.027, 8.992], [3.713, 6.039, 6.018], [9.44, 8.628, 7.682], [3.912, 6.239, 7.622], [4.852, 2.712, 10.405], [4.288, 9.288, 9.25], [2.589, 6.356, 11.334], [8.556, 4.02, 8.443], [9.779, 0.637, 7.631], [4.7, 1.056, 12.374], [2.378, 8.455, 15.505], [2.232, 6.563, 5.625], [0.331, 2.149, 10.372], [5.363, 5.29, 9.556], [0.912, 6.341, 16.785], [8.443, 3.21, 9.81], [2.836, 7.901, 11.736], [7.074, 5.351, 5.195], [8.817, 5.601, 8.766], [4.85, 2.698, 14.85], [9.993, 3.36, 5.958], [0.542, 5.056, 10.202], [2.658, 1.043, 10.849], [3.708, 4.437, 5.67], [0.594, 10.141, 9.588], [3.584, 1.677, 6.278], [7.95, 5.698, 21.064], [7.146, 3.866, 5.864], [2.906, 4.29, 9.815], [3.299, 8.725, 10.412], [8.396, 10.025, 9.622], [6.505, 2.648, 14.773], [5.812, 2.971, 5.633], [1.115, 3.858, 17.502], [0.703, 6.689, 24.752], [7.706, 6.689, 24.745], [4.206, 0.07, 23.274], [5.955, 2.735, 24.375], [7.705, 0.072, 23.276], [5.955, 4.205, 22.982], [9.458, 6.734, 22.789], [9.454, 2.734, 24.381], [4.5, 0.036, 16.337], [4.46, 9.496, 19.413], [6.823, 2.186, 16.339], [2.492, 6.753, 20.658], [5.957, 6.733, 22.789], [9.456, 4.206, 22.991], [8.799, 1.436, 17.162], [2.708, 1.984, 16.087], [4.121, 2.714, 20.918], [9.654, 6.727, 20.652], [7.706, 5.32, 23.272], [7.701, 3.882, 24.802], [3.914, 5.354, 21.163], [0.706, 5.322, 23.277], [7.475, 4.39, 19.609], [3.878, 8.106, 20.59], [3.831, 7.941, 13.048], [0.416, 9.808, 19.307], [2.595, 1.274, 20.676], [0.732, 5.615, 21.153], [5.728, 5.736, 19.191], [2.452, 1.486, 22.792], [2.454, 9.458, 22.991], [8.813, 4.937, 13.453], [4.31, 0.218, 21.14], [5.252, 0.878, 18.793], [0.703, 0.072, 23.278], [5.957, 1.482, 22.792], [2.698, 5.424, 16.846], [2.452, 6.736, 22.794], [7.219, 3.984, 14.272], [4.205, 5.321, 23.273], [9.415, 5.558, 15.313], [4.207, 6.687, 24.747], [5.492, 9.684, 14.04], [9.454, 9.457, 22.986], [4.206, 3.88, 24.8], [0.921, 7.941, 19.935], [5.956, 9.454, 22.985], [5.965, 1.783, 20.675], [0.502, 9.523, 17.36], [6.598, 8.868, 19.113], [0.705, 1.44, 24.752], [2.293, 2.683, 19.154], [4.104, 4.22, 19.56], [2.455, 2.734, 24.378], [9.294, 9.431, 11.992], [7.704, 9.131, 24.802], [0.702, 9.132, 24.803], [10.117, 8.314, 14.308], [9.324, 5.626, 18.868], [0.098, 8.063, 16.162], [2.454, 7.985, 24.379], [4.206, 9.129, 24.801], [0.706, 3.882, 24.805], [2.861, 5.765, 18.828], [7.706, 1.439, 24.751], [8.276, 6.569, 12.564], [4.204, 1.438, 24.746], [2.455, 4.207, 22.988], [9.455, 1.485, 22.795], [5.956, 7.983, 24.375], [9.454, 7.983, 24.375], [6.891, 1.412, 13.785], [6.526, 8.395, 16.05], [0.31, 1.663, 18.166], [1.467, 8.574, 12.236], [2.118, 3.881, 12.264], [9.59, 2.906, 15.942], [6.035, 6.966, 17.602], [4.171, 8.585, 15.037], [7.294, 5.59, 17.148], [4.537, 1.861, 16.957], [10.105, 7.638, 12.342], [8.586, 1.356, 11.526], [7.285, 0.11, 20.969], [8.759, 0.18, 18.811], [7.516, 2.995, 20.937], [0.811, 0.368, 21.046], [1.215, 2.672, 18.242], [2.564, 10.311, 19.191], [9.582, 4.645, 17.031], [4.27, 6.494, 16.042], [9.059, 8.668, 20.175], [2.461, 2.837, 14.098], [4.046, 3.866, 17.378], [4.509, 8.193, 17.808], [8.544, 3.229, 18.233], [7.815, 8.968, 16.309], [0.207, 5.915, 13.001], [2.017, 1.206, 13.556], [8.146, 10.27, 16.16]]}, "structure_after_r2SCAN": {"cell_angstrom": [10.5, 10.5, 30.0], "elements": "Si Si Si Si O Si O O O O O O O O Si O Si O O O O Si Si O Si O Si Si O Si O Si O O Si O O Si Si O Si O O O Si O Si O O O O O O O O Si O O O Si O O O O O O Si O O O Si O O O O Hf Hf Hf O O Hf O Hf O Hf O O Hf O O Hf Hf O O Hf Hf O O Hf Hf O O O O Hf O O Hf O Hf O O Hf O O O O O O O Hf O O O O Hf Hf O O O O O Hf Hf O O O O O O O O Hf Hf O O O O O O U U O U U O O O O O B O U O O U O O O B O O O", "tags": "10110101010010101001100110010000001010010001110011011111001011010101111012222222211112211112212111111122111221212121221211121121221112221212222211111111111111111111111111111", "positions_angstrom": [[5.949, 0.342, 12.982], [0.029, 0.477, 6.186], [4.23, 1.268, 10.798], [1.364, 1.076, 9.83], [0.359, 4.674, 5.547], [9.363, 2.623, 10.988], [9.82, 3.483, 7.569], [9.499, 3.577, 12.263], [0.684, 6.24, 7.757], [6.757, 10.036, 11.85], [0.181, 1.954, 5.535], [3.672, 9.9, 7.838], [10.173, 7.474, 10.094], [10.15, 7.222, 5.558], [4.408, 3.968, 9.434], [7.643, 7.976, 5.636], [10.311, 6.162, 9.154], [6.54, 6.491, 7.434], [8.519, 3.264, 5.266], [4.945, 0.144, 9.873], [8.529, 8.126, 16.803], [5.299, 6.483, 8.446], [2.772, 0.63, 7.237], [5.662, 3.462, 19.113], [8.194, 10.358, 11.18], [7.267, 3.893, 7.488], [9.726, 9.904, 8.707], [1.96, 4.942, 10.939], [4.418, 3.445, 7.937], [9.18, 8.419, 6.062], [9.658, 9.838, 5.387], [4.358, 3.107, 6.367], [4.987, 6.878, 5.355], [2.139, 1.494, 8.465], [7.676, 9.854, 19.706], [1.559, 10.446, 6.395], [2.387, 4.62, 14.88], [0.732, 6.16, 6.127], [6.57, 6.749, 5.846], [5.252, 8.025, 9.004], [3.713, 6.039, 6.018], [9.44, 8.628, 7.682], [3.912, 6.239, 7.622], [4.805, 2.735, 10.41], [4.274, 9.289, 9.256], [2.572, 6.376, 11.379], [8.556, 4.02, 8.443], [9.779, 0.637, 7.631], [4.667, 1.072, 12.343], [2.245, 8.555, 15.532], [2.232, 6.563, 5.625], [0.287, 2.141, 10.375], [5.374, 5.292, 9.558], [0.701, 6.42, 16.676], [8.422, 3.232, 9.822], [2.791, 7.93, 11.762], [7.074, 5.351, 5.195], [8.817, 5.601, 8.766], [4.7, 2.747, 14.782], [9.993, 3.36, 5.958], [0.524, 5.086, 10.194], [2.623, 1.057, 10.85], [3.708, 4.437, 5.67], [0.591, 10.143, 9.585], [3.584, 1.677, 6.278], [7.787, 5.855, 20.959], [7.146, 3.866, 5.864], [2.903, 4.354, 9.787], [3.299, 8.737, 10.447], [8.382, 10.042, 9.611], [6.368, 2.698, 14.708], [5.812, 2.971, 5.633], [1.0, 3.993, 17.416], [0.524, 6.856, 24.702], [7.527, 6.856, 24.695], [4.027, 0.237, 23.224], [5.776, 2.901, 24.325], [7.526, 0.239, 23.226], [5.776, 4.372, 22.932], [9.278, 6.9, 22.739], [9.275, 2.901, 24.332], [4.295, 0.123, 16.304], [4.243, 9.645, 19.359], [6.662, 2.283, 16.291], [2.298, 6.895, 20.63], [5.777, 6.9, 22.739], [9.277, 4.372, 22.941], [8.75, 1.545, 17.101], [2.581, 2.081, 16.078], [3.934, 2.866, 20.876], [9.478, 6.902, 20.64], [7.527, 5.487, 23.222], [7.522, 4.049, 24.752], [3.736, 5.517, 21.086], [0.526, 5.489, 23.228], [7.355, 4.494, 19.554], [3.662, 8.272, 20.511], [3.714, 7.995, 13.135], [0.253, 9.958, 19.267], [2.411, 1.432, 20.647], [0.55, 5.781, 21.097], [5.556, 5.983, 19.149], [2.273, 1.652, 22.742], [2.275, 9.625, 22.941], [8.684, 4.963, 13.391], [4.136, 0.377, 21.057], [5.053, 1.073, 18.707], [0.524, 0.239, 23.228], [5.778, 1.649, 22.742], [2.53, 5.538, 16.818], [2.272, 6.903, 22.744], [7.046, 4.026, 14.148], [4.026, 5.488, 23.223], [9.097, 5.682, 15.269], [4.028, 6.854, 24.698], [5.356, 9.758, 14.044], [9.275, 9.623, 22.936], [4.027, 4.046, 24.75], [0.746, 8.096, 19.868], [5.777, 9.621, 22.935], [5.8, 1.96, 20.674], [0.266, 9.724, 17.287], [6.436, 9.036, 19.012], [0.526, 1.606, 24.703], [2.128, 2.832, 19.106], [3.889, 4.349, 19.525], [2.276, 2.901, 24.328], [9.269, 9.482, 11.975], [7.525, 9.298, 24.752], [0.523, 9.299, 24.753], [9.994, 8.417, 14.276], [9.248, 5.75, 18.81], [-0.012, 8.218, 16.113], [2.275, 8.151, 24.329], [4.027, 9.296, 24.752], [0.526, 4.049, 24.755], [2.658, 5.919, 18.76], [7.526, 1.606, 24.701], [8.202, 6.587, 12.461], [4.025, 1.604, 24.697], [2.276, 4.374, 22.939], [9.275, 1.652, 22.745], [5.776, 8.15, 24.325], [9.275, 8.15, 24.325], [6.807, 1.434, 13.784], [6.389, 8.506, 16.008], [0.184, 1.807, 18.072], [1.4, 8.582, 12.224], [2.053, 3.906, 12.208], [9.465, 3.094, 15.873], [5.961, 7.126, 17.617], [4.083, 8.636, 15.104], [7.153, 5.652, 17.218], [4.399, 1.973, 16.923], [10.031, 7.668, 12.308], [8.506, 1.376, 11.516], [7.066, 0.263, 20.888], [8.572, 0.361, 18.756], [7.413, 3.098, 20.857], [0.631, 0.519, 20.969], [1.082, 2.82, 18.17], [2.387, 10.478, 19.112], [9.436, 4.817, 16.985], [4.188, 6.62, 15.996], [8.88, 8.836, 20.11], [2.392, 2.939, 14.058], [3.876, 4.005, 17.336], [4.349, 8.308, 17.748], [8.412, 3.337, 18.152], [7.702, 9.086, 16.269], [0.078, 5.948, 13.039], [2.027, 1.299, 13.528], [8.025, 10.378, 16.104]]}, "run_times": ["melt and quench of 2 cells with the learned potential PET-MAD, 64 runs (173 atoms): 2,401 to 6,276 s each on 4 vCPUs (AMD EPYC, Intel Xeon).", "r²SCAN relaxation, 126 runs (173 atoms): 574 to 7,458 s each on 16 vCPUs (AMD EPYC, Intel Xeon).", "HSE06 single point, 4 runs (173 atoms): 693 to 2,666 s each on 16 vCPUs (AMD EPYC, Intel Xeon)."]}